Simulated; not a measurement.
{"formula": "La2MgRh3P4", "space_group": "P-4m2", "property": "Bader charges", "method": {"name": "r²SCAN, with Bader's analysis of the density", "program": "our DFT code", "known_error": "In our tests on over 100 crystals, our DFT code's and VASP's mean charges of an element differed by 0.01 e in the median, and by about 0.3 e at most, in perchlorates, where our DFT code's match a calculation with all the electrons."}, "notes": ["Sites are numbered by element in the order of the structure's list, and are given only where an element's atoms differ by 0.05 e or more.", "A Bader charge is not an oxidation state: in a salt it's usually smaller, and in an alloy it also counts how the atoms share the space.", "Our own script averages the atoms' charges, and gives any maximum of the density on a bond between two like atoms of a non-metal or metalloid to those atoms.", "Electrons between the atoms, as in an electride, count as an atom's unless the density has a maximum there."], "structure": {"cell": {"a": 4.23, "c": 9.902}, "sites": [["La", "2g", 0, 0.5, 0.2645], ["Mg", "1a", 0, 0, 0], ["Rh", "1b", 0.5, 0.5, 0], ["Rh", "2g", 0, 0.5, 0.6044], ["P", "1c", 0.5, 0.5, 0.5], ["P", "1d", 0, 0, 0.5], ["P", "2g", 0, 0.5, 0.8536]], "relaxed_in": "r²SCAN", "starting_structure": "a calculated one from the Alexandria database"}, "values": {"mean_charges_e": {"La": 1.58, "Mg": 1.62, "Rh": -0.51, "P": -0.82}, "charges_of_unlike_sites_e": {"Rh1": -0.67, "Rh2": -0.42, "P1": -0.33, "P2": -0.34, "P3": -1.3}, "mean_basin_volumes_Å3": {"La": 20.4, "Mg": 5.6, "Rh": 18.2, "P": 19.0}}, "ground_state": {"method": "r²SCAN", "program": "our DFT code", "energy_above_hull_meV_per_atom": 49, "magnetic_order": "none"}, "run_times": {"this_property": ["Our DFT code, r²SCAN single point with Bader charges (10 atoms, 486 k-points): 45 s on 4 vCPUs (AMD EPYC)."]}}